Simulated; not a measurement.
{"formula": "Fe2RuIr6", "space_group": "P-1", "property": "Mössbauer parameters", "of": {"nucleus": "193Ir"}, "method": {"name": "r²SCAN", "program": "our DFT code", "known_error": "These runs use our DFT code's usual PAW data, as the ground state did."}, "notes": ["The hyperfine field rests on the calculated magnetic order, leaves out its orbital and dipolar parts, which can be as large, and isn't given as a value. It has hardly been tested at this nucleus, and may be several times off.", "Spin–orbit coupling is left out, which can move the gradients at and beside Ir. In our tests it moved some heavy elements' by next to nothing, and Bi's in Bi₂Se₃ by over half.", "The gradients are those of the magnetic state, whose order, uneven filling of the orbitals or slight distortion can give a site a gradient or an asymmetry that the structure's symmetry forbids.", "Where the asymmetry is near 1, the signs and Vzz's axis say little.", "The remaining notes are on the crystal's structure and ground state.", "r²SCAN puts the magnetic metals Cr, Fe and Co too low in energy beside many of their compounds, so one that has been made can seem unstable, most of all where that element is among its competing phases.", "r²SCAN can give a metal moments that are too large, or that the real one lacks, and can choose the wrong order."], "values": {"sites": {"Ir1": {"isomer_shift_mm_per_s": 0.43, "quadrupole_splitting_mm_per_s": 0.58, "Vzz_1e21_V_per_m2": 3.27, "asymmetry": 0.99, "contact_hyperfine_field_T": null}, "Ir2": {"isomer_shift_mm_per_s": 0.51, "quadrupole_splitting_mm_per_s": 0.8, "Vzz_1e21_V_per_m2": 4.56, "asymmetry": 0.92, "Vzz_axis": "at 40° to its shortest bond (to Fe)", "contact_hyperfine_field_T": null}, "Ir3": {"isomer_shift_mm_per_s": 0.43, "quadrupole_splitting_mm_per_s": -0.48, "Vzz_1e21_V_per_m2": -2.77, "asymmetry": 0.9, "Vzz_axis": "at 53° to its shortest bond (to Ir)", "contact_hyperfine_field_T": null}}, "mean_isomer_shift_mm_per_s": 0.46}, "structure": {"cell": {"a": 4.68, "b": 4.663, "c": 6.726, "alpha": 76.4, "beta": 83.27, "gamma": 59.99}, "sites": [["Fe", "2i", 0.3317, 0.5587, 0.3329], ["Ru", "1a", 0, 0, 0], ["Ir", "2i", 0.0019, 0.7768, 0.6644], ["Ir", "2i", 0.3343, 0.3357, 0.9942], ["Ir", "2i", 0.3372, 0.1118, 0.6656]], "relaxed_in": "r²SCAN", "starting_structure": "a calculated one from the Alexandria database"}, "ground_state": {"method": "r²SCAN", "program": "our DFT code", "energy_above_hull_meV_per_atom": 74, "magnetic_order": "antiferromagnetic"}, "repeats": [{"of": "a Mössbauer calculation", "report": ["Where the record gives no value, any figure that this repeat has for it isn't a value either.", "The quadrupole splitting couldn't be repeated, since that run stopped without a result.", "By ABINIT in r²SCAN, with every atom held where it was in our DFT code's calculation, the isomer shift of ¹⁹³Ir is +0.38 mm/s at Ir1, +0.48 mm/s at Ir2 and +0.39 mm/s at Ir3, with a mean of +0.42. ABINIT freezes the core electrons, so it has a straight-line calibration of its own, which misses 7 measured sites by 0.18 mm/s on average.", "ABINIT's shift is for our DFT code's structure, and comes from a line of its own, fitted to nearly the same measured crystals."]}], "notes_on_the_results": {"notes": ["The parameters are for atoms at rest. Velocities are for the γ ray of 73 keV. The splitting has the sign of eQVzz, for the ground level's tabulated quadrupole moment Q of +751 mb (Stone, IAEA, INDC(NDS)-0833, 2021). A site's number counts its element's sites in the structure's order.", "At Ir1 the asymmetry is so near 1 that the quadrupole splitting and Vzz have no sign.", "At Ir1 the calculation gives a contact hyperfine field of size 49.3 T.", "At Ir2 the calculation gives a contact hyperfine field of size 1.1 T.", "At Ir3 the calculation gives a contact hyperfine field of size 51.1 T.", "By Löwdin's projections in our DFT code, Ir1's d orbitals hold 7.91 electrons, and dxy + dx²−y² − (dxz + dyz)/2 − dz² is −0.02, with z along the axis of Vzz; Ir2's d orbitals hold 7.89 electrons, and dxy + dx²−y² − (dxz + dyz)/2 − dz² is −0.01, with z along the axis of Vzz; Ir3's d orbitals hold 7.92 electrons, and dxy + dx²−y² − (dxz + dyz)/2 − dz² is −0.01, with z along the axis of Vzz. These counts move charge from anions to cations, so they compare only between sites with like neighbours, and to about 0.03 electron. A positive imbalance makes Vzz more positive, but uneven p orbitals, which aren't counted, often outweigh it.", "The isomer shift is against Ir metal, from the density at the nucleus by a straight line that is fitted to the measured shifts of 7 sites. So few sites make the known error itself unsure, and five of them are complex ions, which we calculated in salts of our own choice."]}, "run_times": {"this_property": ["Our DFT code, r²SCAN single point with electric field gradients (18 atoms, 784 k-points, spin-polarised): 2.7 min on 60 vCPUs (Intel Xeon).", "Our DFT code, r²SCAN single point with electric field gradients on a coarser k-mesh as a check (18 atoms, 396 k-points, spin-polarised): 6.3 min on 16 vCPUs (Intel Xeon).", "Our DFT code, r²SCAN single point (18 atoms, 396 k-points, spin-polarised): 2.1 min on 16 vCPUs (AMD EPYC).", "Together these used 5.0 vCPU-hours."]}}